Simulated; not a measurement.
{"formula": "LaGaO3", "space_group": "Pnma", "property": "lattice thermal conductivity", "of": {"temperature_K": 300}, "method": {"name": "the phonons' Boltzmann equation with three-phonon, four-phonon and isotope scattering, and wave-like tunnelling between branches, on forces from r²SCAN", "program": "The DFT code, phono3py 4.13 and FourPhonon 1.3, with our own scripts for the force constants", "known_error": "In our test of r²SCAN near 300 K on 44 crystals that are bonded in three dimensions, it lay typically 13% above single crystals' measured values and 50% above polycrystals', and one in ten was off by a factor of 2."}, "notes": ["The conductivity is a mean over directions, for the perfect lattice as it is at 0 K, whether or not that survives to this temperature.", "The force constants were fitted to the forces in 70 randomly displaced supercells, with Born charges found by perturbation theory with r²SCAN.", "The strongest bonds set the cubic forces' share, which says little of a loosely held atom.", "The carriers' medians are weighted by the heat that each mode carries, and that of the free path needn't be the product of the other two. These medians follow whichever modes still carry the heat, so more scattering can raise them.", "Branches are counted from the lowest at each wavevector.", "The phonons' mesh has 405 wavevectors, and a listed mode's share of the heat is that of all its equivalent wavevectors together. The modes nearest Γ also stand for the longer waves that the mesh misses, so their shares, and those of the lowest frequencies, depend on the mesh.", "Tunnelling between branches is in the conductivity, and is left out of the shares of the heat and of the medians. Tunnelling isn't calculated again for any figure in grains, with one isotope or without four-phonon scattering.", "The grains' walls are taken to scatter every phonon.", "Wavevectors q are in the reciprocal axes of the conventional cell.", "The remaining notes are on the crystal's structure and ground state.", "The gap in r²SCAN is typically 20 to 30% too narrow, by our tests."], "structure": {"cell": {"a": 5.501, "b": 7.782, "c": 5.523}, "sites": [["La", "4c", 0.0203, 0.25, 0.4947], ["Ga", "4a", 0, 0, 0], ["O", "4c", -0.0086, 0.25, 0.9307], ["O", "8d", 0.2262, 0.5371, 0.7267]], "relaxed_in": "r²SCAN", "starting_structure": "a measured one from the Crystallography Open Database"}, "values": {"conductivity_W_per_m_K": 4.8, "conductivity_by_axis_W_per_m_K": {"a": 5.0, "b": 4.0, "c": 5.4}, "isotopically_pure_conductivity_W_per_m_K": 4.8, "conductivity_in_100_nm_grains_W_per_m_K": 3.5, "lattice_thermal_diffusivity_mm2_per_s": 1.7, "isochoric_heat_capacity_MJ_per_m3_K": 2.84, "heat_carriers": {"median_free_path_nm": 27, "median_speed_km_per_s": 2.9, "median_lifetime_ps": 9.1, "percent_of_heat_capacity_that_carries_half_the_heat": 0.67}, "frequency_below_which_heat_is_carried_cm-1": {"50%": 60, "90%": 309}, "percent_of_heat_by_frequency_cm-1": {"0 to 50": 40, "50 to 100": 29, "100 to 150": 5, "150 to 200": 6, "200 to 250": 6, "250 to 300": 3, "300 to 350": 2, "350 to 400": 2, "400 to 450": 1, "450 to 500": 2, "over 500": 3}, "percent_of_heat_by_branch": {"1": 20, "2": 29, "3": 14, "4": 3, "5": 3, "6": 2, "7 to 60": 29}, "modes_that_carry_the_most_heat": [{"branch": 3, "at": "q = (0, 0, 1/9)", "equivalent_wavevectors": 2, "frequency_cm-1": 45, "speed_km_per_s": 6.5, "lifetime_ps": 42, "percent_of_heat": 6.0}, {"branch": 2, "at": "q = (0, 0, 1/9)", "equivalent_wavevectors": 2, "frequency_cm-1": 25, "speed_km_per_s": 3.7, "lifetime_ps": 72, "percent_of_heat": 3.3}, {"branch": 2, "at": "q = (1/9, 0, 0)", "equivalent_wavevectors": 2, "frequency_cm-1": 25, "speed_km_per_s": 3.7, "lifetime_ps": 70, "percent_of_heat": 3.2}, {"branch": 2, "at": "q = (0, 1/5, 0)", "equivalent_wavevectors": 2, "frequency_cm-1": 32, "speed_km_per_s": 3.6, "lifetime_ps": 50, "percent_of_heat": 3.1}, {"branch": 2, "at": "q = (1/9, 0, 1/9)", "equivalent_wavevectors": 4, "frequency_cm-1": 35, "speed_km_per_s": 3.5, "lifetime_ps": 36, "percent_of_heat": 2.6}, {"branch": 3, "at": "q = (1/9, 0, 1/9)", "equivalent_wavevectors": 4, "frequency_cm-1": 58, "speed_km_per_s": 5.7, "lifetime_ps": 13, "percent_of_heat": 2.6}, {"branch": 2, "at": "q = (1/9, 1/5, 0)", "equivalent_wavevectors": 4, "frequency_cm-1": 38, "speed_km_per_s": 3.3, "lifetime_ps": 28, "percent_of_heat": 2.2}, {"branch": 1, "at": "q = (1/9, 0, 1/9)", "equivalent_wavevectors": 4, "frequency_cm-1": 34, "speed_km_per_s": 3.3, "lifetime_ps": 30, "percent_of_heat": 2.0}], "heat_capacity_weighted_anharmonic_linewidth_percent_of_frequency": 3.0, "cubic_forces_at_classical_thermal_displacements_percent_of_harmonic": 14, "four_phonon_percent_of_heat_carrying_phonons_scattering": 9, "tunnelling_percent_of_conductivity": 13}, "ground_state": {"method": "r²SCAN", "program": "dft", "energy_above_hull_meV_per_atom": 0, "magnetic_order": "none"}, "notes_on_the_results": {"notes": ["The conductivity would be 9% higher without four-phonon scattering, and 1% lower in the relaxation-time approximation.", "Our own correction for the longest sound waves, which phono3py's mesh samples poorly, gives 13% of the conductivity.", "A separate calculation of its harmonic spectrum, by frozen waves, found no imaginary mode at its own wavevectors."]}, "run_times": {"this_property": ["Drawing of randomly displaced supercells: 2 s on 4 vCPUs (AMD EPYC).", "r²SCAN single point, 68 runs: from 7 s (80 atoms, 4 k-points) to 25 s (100 atoms, 2×2×2 k-mesh) on 16 vCPUs (AMD EPYC), summing to 15 min.", "r²SCAN single point, 6 runs (60 atoms, 6 k-points): 24 to 26 s each on 4 vCPUs (AMD EPYC), summing to 2.5 min.", "r²SCAN DFPT permittivity and Born charges with their ground state (20 atoms, 36 k-points, further k-points of its own for the field's response): 10 s on 16 vCPUs (AMD EPYC).", "phono3py and FourPhonon, phonon Boltzmann transport with three-phonon scattering and randomly sampled four-phonon processes, after a fit of force constants to given forces (20 atoms, 405 three-phonon q-points): 5.0 min on 16 vCPUs (AMD EPYC).", "Together these used 5.6 vCPU-hours."]}}